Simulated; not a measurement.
{"formula": "Ba3Pd2Zn9", "space_group": "Immm", "property": "optical response and colour of a metal", "method": {"name": "r²SCAN", "program": "dft", "known_error": "In our tests on 21 metals, its reflectance near 633 nm missed the measured one by 4 percentage points in the median, but by 19 to 28 in copper, TiN and AuAl₂, and in an earlier test by 38 in VN."}, "notes": ["The spectrum is that of independent particles, without local fields or spin–orbit coupling. The free electrons' damping isn't calculated, but taken as 0.1 eV. The transitions between bands are smeared by 0.1 eV, and their lifetimes, which would smooth peaks and dips, are left out.", "A reflectance is a flat surface's at normal incidence, and the colour is that of its mirror reflection in daylight. They and ε are means over polarisations. The film is free-standing and has that mean ε, and the sunlight is AM1.5G. The sphere is far smaller than the wavelength, and a value for a range is a mean over photon energy.", "The lowest plasmon is taken as the first energy at which ε₁ rises through zero with an ε₂ under 2, or under 5 if that zero is sharp. The strongest peak of energy loss can lie far higher. Over 8 eV ε₁ often grazes zero, so the plasmon can be many eV wide, and another zero could have counted. Its energy hasn't been tested against measurement."], "values": {"unscreened_plasma_energy_of_free_electrons_eV": 3.7, "least_unscreened_plasma_energy_over_polarisations_eV": 3.08, "polarisation_of_plasmon_and_onset": "along a", "lowest_plasmon_eV": 10.48, "interband_onset_eV": null, "reflectance_percent": {"450 nm": 58, "550 nm": 63, "633 nm": 66, "650 nm": 66}, "permittivity_at_633_nm": {"ε1": -9.7, "ε2": 15}, "interband_ε2": {"0.5 eV": 82, "0.75 eV": 51, "1 eV": 34, "1.25 eV": 27, "1.5 eV": 22, "2 eV": 15, "3 eV": 6.8, "5 eV": 4.1}, "plasmonic_quality_−ε1/ε2_at_633_nm": 0.63, "colour_CIELAB": {"L*": 83, "a*": 1, "b*": 5, "C*": 5}, "sunlight_absorbed_by_an_opaque_piece_percent": 34, "daylight_through_a_10_nm_film_percent": 32, "width_of_hyperbolic_range_eV": 0.0, "absorption_of_a_small_sphere_in_water_um2_per_um3": {"400 to 700 nm": 25, "700 to 1350 nm": 5.0}, "mean_interband_ε2_from_800_to_2500_nm": 40}, "structure": {"cell": {"a": 4.405, "b": 9.837, "c": 14.469}, "sites": [["Ba", "2a", 0, 0, 0], ["Ba", "4i", 0, 0, 0.2841], ["Pd", "4h", 0, 0.1662, 0.5], ["Zn", "2d", 0.5, 0, 0.5], ["Zn", "8l", 0, 0.2931, 0.1025], ["Zn", "8l", 0, 0.3343, 0.361]], "relaxed_in": "r²SCAN", "starting_structure": "a calculated one from the Alexandria database"}, "ground_state": {"method": "r²SCAN", "program": "dft", "energy_above_hull_meV_per_atom": 85, "magnetic_order": "none"}, "notes_on_the_results": {"notes": ["The free electrons' plasma energy is 3.70 eV (4.4 along a, 3.5 along b and 3.1 along c). The plasmon is given for light polarised along a, where the crystal conducts best. With the transitions between bands, the lowest plasmon lies at 10.48 eV, where that polarisation's ε₁ rises through zero and ε₂, with the free electrons' part, is 0.99.", "For light polarised along a, the ε₂ of the transitions between bands is already over 1 at 0.3 eV, the lowest energy that is looked at, so no onset is given. A clear window, in which it stays under 1 just above the plasmon, is looked for only where the plasmon lies under 5 eV.", "At 633 nm, depending on the polarisation, it reflects 71% along a, 63% along b and 62% along c, a contrast of 9 points.", "The absorption of a small sphere of it in water has no strong, clear peak between 0.5 and 5 eV, but rises to 104 μm² per μm³ by 5 eV. The sphere's plasmon needs ε₁ near −3.5 and a small ε₂."]}, "run_times": {"this_property": ["r²SCAN single point with independent-particle optics (14 atoms, 225 k-points, 203 bands, k·p interpolation between the k-points): 4.0 min on 4 vCPUs (AMD EPYC)."]}}